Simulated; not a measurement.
{"material": "AgMg(110) on Pt₂Si(112) (ThH₂ structure)", "family": "metal films on ceramics with which they would react", "design": {"metal": "AgMg(110)", "substrate": "Pt2Si(112)"}, "interface": "AgMg(110) on Pt₂Si(112) (ThH₂ structure)", "metal_structure": "caesium chloride", "model": "A clean film on a clean face, at 0 K. It is strained to a common cell with at least six of its atoms to a layer, and never to a smaller one or a multiple of that, even where the two lattices match, so it usually meets the face at many different sites. The work of adhesion is the work to part them, or twice the metal's surface energy if that is less. The contact angle follows from it by the Young–Dupré equation.", "method": "r²SCAN+rVV10 with PAW at 450 eV, in the DFT code. The learned potential PET-MAD searched for the face's reconstruction and the film's placing, and DFT relaxed the lowest that it found, with the ceramic's lower half held and the film's outer layers rigid. There is no dipole correction. Each material's crystal and surface energy, and an insulator's band edges, were calculated once beforehand, and aren't among this design's timed runs.", "check_against_measurements": {"summary": "This method failed its check. On 45 pairs that would react, changes in the work of adhesion were 1.3 J/m² from those of liquid drops, mostly read at second hand, where 0.45 was allowed and predicting none gives 0.94. Under half of the large changes had the right sign. The drops' works were divided by 0.78, for temperature. A real drop lies on the products of its reaction, while this film lies on the unreacted crystal. The angle was not scored, and the height and any barrier are unchecked.", "properties": {}}, "warnings": ["The film is perfectly ordered, and none of its elements is let gather at a face. Its contact angle is only formal."], "work_of_adhesion_J_per_m2": 2.18, "work_to_part_J_per_m2": 2.71, "work_to_part_before_sides_relax_J_per_m2": 3.22, "work_to_part_by_PET_MAD_J_per_m2": 2.46, "given_back_as_sides_relax_J_per_m2": {"film": 0.43, "ceramic": 0.09}, "contact_angle_degrees": 0, "metal_surface_energy_J_per_m2": 1.09, "ceramic_surface_energy_mean_of_both_faces_J_per_m2": 1.81, "first_layer_above_highest_ceramic_atom_angstrom": 2.09, "first_layer_to_nearest_ceramic_atom": {"Ag–Si": {"least_angstrom": 2.67, "mean_angstrom": 3.23, "film_atoms": 3, "film_atoms_near_the_least": 2, "near_means_within_angstrom": 0.35}, "Ag–Pt": {"least_angstrom": 2.91, "mean_angstrom": 2.92, "film_atoms": 3, "film_atoms_near_the_least": 3, "near_means_within_angstrom": 0.35}, "Mg–Si": {"least_angstrom": 2.93, "mean_angstrom": 3.0, "film_atoms": 3, "film_atoms_near_the_least": 3, "near_means_within_angstrom": 0.35}, "Mg–Pt": {"least_angstrom": 2.58, "mean_angstrom": 2.63, "film_atoms": 3, "film_atoms_near_the_least": 3, "near_means_within_angstrom": 0.35}}, "in_the_top_angstrom_of_a_cell_of_the_bare_face": "1 Si and 2 Pt", "area_angstrom2": 45.3, "film_principal_strains": [0.0101, -0.0228], "angle_as_laid_between_film_shortest_in_plane_bond_and_face_shortest_repeat_degrees": 18.9, "k_mesh": [5, 3, 1], "crystals": ["Pt₂Si is indexed in I4/mmm, with a = 3.935 Å, c = 5.933 Å, as DFT relaxed it. It started from the Crystallography Open Database's entry 1539010, which PET-MAD relaxed first.", "AgMg is indexed in Pm-3m, with a = 3.288 Å, as DFT relaxed it. It started from the Crystallography Open Database's entry 1509456, which PET-MAD relaxed first."], "structure_relaxed_by_PET_MAD": {"cell_angstrom": [[-5.564, 0.0, 0.0], [0.0, -8.134, 0.0], [0.0, 0.0, 28.536]], "elements": ["Si", "Si", "Pt", "Pt", "Pt", "Pt", "Si", "Si", "Pt", "Pt", "Pt", "Pt", "Si", "Si", "Pt", "Pt", "Pt", "Pt", "Pt", "Pt", "Pt", "Pt", "Si", "Si", "Pt", "Pt", "Pt", "Pt", "Si", "Si", "Mg", "Mg", "Mg", "Ag", "Ag", "Ag", "Mg", "Mg", "Mg", "Ag", "Ag", "Ag", "Mg", "Mg", "Mg", "Ag", "Ag", "Ag", "Mg", "Mg", "Mg", "Ag", "Ag", "Ag"], "positions_angstrom": [[-2.785, -1.645, 5.5], [-2.785, -5.712, 5.5], [-4.129, -3.678, 5.642], [-4.129, -7.745, 5.642], [-1.443, -3.678, 5.645], [-1.443, -7.745, 5.645], [-0.001, -3.677, 7.542], [-0.001, -7.744, 7.542], [-1.387, -1.644, 7.583], [-1.387, -5.711, 7.583], [-4.179, -1.644, 7.583], [-4.179, -5.71, 7.583], [-2.782, -1.643, 9.574], [-2.782, -5.71, 9.574], [-4.173, -3.676, 9.574], [-4.173, -7.743, 9.574], [-1.391, -3.676, 9.574], [-1.391, -7.743, 9.574], [-1.391, -1.673, 11.586], [-1.383, -5.704, 11.592], [-4.182, -1.655, 11.592], [-4.174, -5.685, 11.587], [-0.0, -3.678, 11.678], [0.001, -7.745, 11.646], [-4.181, -3.681, 13.756], [-4.139, -7.718, 13.612], [-1.376, -3.684, 13.755], [-1.42, -7.782, 13.615], [-2.78, -1.68, 13.616], [-2.781, -5.684, 13.619], [-5.822, -5.991, 15.085], [-8.35, -11.834, 16.083], [-5.302, -9.511, 15.072], [-7.767, -9.042, 16.154], [-8.904, -6.499, 16.142], [-5.567, -11.814, 16.342], [-8.354, -7.767, 18.524], [-4.496, -5.096, 18.406], [-6.633, -10.441, 18.419], [-5.568, -7.77, 17.837], [-7.25, -5.202, 18.194], [-9.441, -10.337, 18.211], [-6.499, -6.413, 20.711], [-8.354, -11.836, 20.711], [-4.645, -9.125, 20.711], [-7.427, -9.125, 20.711], [-9.282, -6.413, 20.711], [-5.572, -11.836, 20.711], [-8.354, -7.769, 23.036], [-4.645, -5.058, 23.036], [-6.499, -10.48, 23.036], [-5.572, -7.769, 23.036], [-7.427, -5.058, 23.036], [-9.282, -10.48, 23.036]]}, "structure_relaxed_by_DFT": {"cell_angstrom": [[-5.564, 0.0, 0.0], [0.0, -8.134, 0.0], [0.0, 0.0, 28.536]], "elements": ["Si", "Si", "Pt", "Pt", "Pt", "Pt", "Si", "Si", "Pt", "Pt", "Pt", "Pt", "Si", "Si", "Pt", "Pt", "Pt", "Pt", "Pt", "Pt", "Pt", "Pt", "Si", "Si", "Pt", "Pt", "Pt", "Pt", "Si", "Si", "Mg", "Mg", "Mg", "Ag", "Ag", "Ag", "Mg", "Mg", "Mg", "Ag", "Ag", "Ag", "Mg", "Mg", "Mg", "Ag", "Ag", "Ag", "Mg", "Mg", "Mg", "Ag", "Ag", "Ag"], "positions_angstrom": [[-2.785, -1.645, 5.5], [-2.785, -5.712, 5.5], [-4.129, -3.678, 5.642], [-4.129, -7.745, 5.642], [-1.443, -3.678, 5.645], [-1.443, -7.745, 5.645], [-0.001, -3.677, 7.542], [-0.001, -7.744, 7.542], [-1.387, -1.644, 7.583], [-1.387, -5.711, 7.583], [-4.179, -1.644, 7.583], [-4.179, -5.71, 7.583], [-2.782, -1.643, 9.574], [-2.782, -5.71, 9.574], [-4.173, -3.676, 9.574], [-4.173, -7.743, 9.574], [-1.391, -3.676, 9.574], [-1.391, -7.743, 9.574], [-1.39, -1.665, 11.571], [-1.388, -5.709, 11.58], [-4.178, -1.647, 11.577], [-4.175, -5.69, 11.572], [-0.001, -3.678, 11.624], [-0.002, -7.744, 11.618], [-4.19, -3.666, 13.675], [-4.137, -7.723, 13.569], [-1.377, -3.69, 13.678], [-1.423, -7.77, 13.577], [-2.777, -1.684, 13.592], [-2.786, -5.674, 13.596], [-5.825, -6.012, 15.079], [-8.357, -11.84, 16.005], [-5.276, -9.474, 15.089], [-7.776, -9.043, 16.088], [-8.893, -6.511, 16.083], [-5.576, -11.811, 16.256], [-8.348, -7.767, 18.462], [-4.488, -5.084, 18.328], [-6.648, -10.45, 18.344], [-5.566, -7.767, 17.76], [-7.23, -5.213, 18.102], [-9.468, -10.317, 18.103], [-6.497, -6.411, 20.635], [-8.352, -11.834, 20.635], [-4.642, -9.123, 20.635], [-7.424, -9.123, 20.635], [-9.279, -6.411, 20.635], [-5.57, -11.834, 20.635], [-8.352, -7.767, 22.96], [-4.642, -5.056, 22.96], [-6.497, -10.478, 22.96], [-5.57, -7.767, 22.96], [-7.424, -5.056, 22.96], [-9.279, -10.478, 22.96]]}, "work_of_adhesion_is_capped": "The calculated work to part is larger than the metal's own work of cohesion, so the work of adhesion is the latter. The work to part is the interface's, and a margin of under about 0.1 J/m² doesn't settle which would break first.", "notes_on_the_results": {"warnings": ["By PET-MAD's energies of known phases, these two would react, by 0.09 eV an atom. This is their contact before any new phase has grown."]}, "run_times": ["search of a film's placings with PET-MAD (54 atoms): 65 s on 16 vCPUs (AMD EPYC).", "r²SCAN+rVV10 relaxation of a slab, 5 runs (24 to 54 atoms): 34 to 251 s each on 16 vCPUs (Intel Xeon)."]}